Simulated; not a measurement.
{"material": "amorphous Si₀.₈P₀.₂O₂.₁ on GaAs", "family": "amorphous insulators on silicon, germanium and other cubic channels", "design": {"channel": "GaAs", "host": "Si", "guest": "P", "share": 0.2, "nitrogen": 0}, "what": "one periodic stack of amorphous Si₀.₈P₀.₂O₂.₁ and GaAs(001), with two interfaces", "formula": "Ga48As40O117P10Si40", "method": "A stack is periodic, with two abrupt interfaces on GaAs(001), and has no native oxide, interlayer, hydrogen or fixed charge. Both of the channel's faces end in Ga. The insulator has just enough extra anions to take the electrons of the faces' cut bonds. The insulator was melted and quenched between the faces by the learned potential PET-MAD, with every mass set to 25 u, under restraints that keep the channel whole, its back bonds free of anions, the anions apart and the film unpolarised. Then r²SCAN relaxed it for up to about eight steps at one k-point, with the channel's inner planes held, and lined up the two sides by the potentials at their atoms. The insulator's edges are medians over 6 cells of the glass alone, which PET-MAD quenched and r²SCAN relaxed. They are from PBE0 with 1/ε∞ of exact exchange, in one snapshot of PET-MAD's zero-point and 300 K vibrations. The channel's edges are HSE06's at r²SCAN's lattice, with the valence edge raised as spin–orbit coupling raises r²SCAN's. The code is our DFT code, but for the channel's lattice and spin–orbit shift and the glass's ε∞, which are VASP's.", "check_against_measurements": {"summary": "This method failed its check, against internal photoemission from one group on 12 channels and photoemission from seven groups on silicon. Between channels, a change in the insulator's conduction edge over the channel's valence edge was 0.68 eV off (root mean square), where 0.5 was allowed and predicting no change gives 0.70. A change of insulator was 0.69 eV off for electrons, against 0.64, and 0.87 for holes, against 0.92. Without silica, both were about twice as far off as predicting no change. Against internal photoemission, the conduction edges of insulators other than silica lay 0.5 eV too low on silicon, on average, and 0.5 eV too high on germanium. Barriers for holes were 0.7 eV too high on average, and Al₂O₃'s and HfO₂'s on silicon 0.9 to 2.3 eV too high. Nine of the alloy channels weren't compared, SiGe among them. The channel's gap, which the barrier for electrons subtracts, is unchecked, as are the density, the permittivity and the bonds.", "properties": {}}, "caveats": ["The potential feels no long-range field, and it sets where the ions near the interface end up, and so the interface's dipole. Melting eight pairs again in r²SCAN moved their mean barriers by up to 0.7 eV, and the standard errors leave that out.", "A stack has a gap if r²SCAN gives it over 0.3 eV at its one k-point. The others are averaged in, and the mean is unsound if they are the majority.", "By our own rule, a cell is partly crystallised if its cations' strongest Bragg peak is over half a perfect crystal's. Glassy ones have 0.15 to 0.4 of it, and some lie between.", "The hybrid's gaps of these glasses can miss those of real films by about 2 eV either way. Silica's is 9.9 eV against a measured 8.9 (Afanas'ev and Stesmans, 2000)."], "this_stack": {"electron_barrier_ev": 4.152, "hole_barrier_ev": 3.844, "r2scan_gap_at_one_k_point_ev": 0.036}, "mean_of_all_stacks": {"electron_barrier_ev": 3.661, "hole_barrier_ev": 4.335, "percent_with_a_gap": 50.0}, "partly_crystallised": false, "strongest_bragg_peak_of_the_cations": 0.177, "mean_atom_of_the_channel_faces": {"bonds_to_insulator_anions": 2.0, "bonds_to_insulator_cations": 0.0, "bonds_along_the_face": 0.0, "share_with_under_four_bonds": 0.125}, "largest_force_left_ev_angstrom": 0.064, "quench_ps": 13.8, "structure_from_learned_potential": {"lattice_angstrom": [[11.336, 0.0, 0.0], [0.0, 11.336, 0.0], [0.0, 0.0, 33.689]], "sites_fractional": [["Ga", 0.0283, 0.0269, 0.4301], ["Ga", 0.2551, 0.2181, 0.4311], ["Ga", 0.0045, 0.4992, 0.4105], ["Ga", 0.2505, 0.7669, 0.4198], ["Ga", 0.5371, 0.0324, 0.4158], ["Ga", 0.7328, 0.2523, 0.4176], ["Ga", 0.5213, 0.5347, 0.4152], ["Ga", 0.7237, 0.7266, 0.4159], ["As", 0.143, 0.3669, 0.3818], ["As", 0.3768, 0.1255, 0.3792], ["As", 0.1189, 0.8864, 0.3803], ["As", 0.3732, 0.6397, 0.377], ["As", 0.6232, 0.3848, 0.3752], ["As", 0.8847, 0.1327, 0.3835], ["As", 0.632, 0.8793, 0.3766], ["As", 0.8756, 0.6296, 0.3755], ["Ga", 0.0054, 0.2518, 0.3386], ["Ga", 0.2505, 0.0002, 0.3375], ["Ga", 0.0051, 0.7584, 0.3362], ["Ga", 0.2539, 0.5032, 0.3376], ["Ga", 0.4994, 0.2533, 0.3366], ["Ga", 0.7625, 0.0089, 0.338], ["Ga", 0.5005, 0.755, 0.3355], ["Ga", 0.7506, 0.5004, 0.3343], ["As", 0.125, 0.125, 0.2944], ["As", 0.375, 0.375, 0.2944], ["As", 0.125, 0.625, 0.2944], ["As", 0.375, 0.875, 0.2944], ["As", 0.625, 0.125, 0.2944], ["As", 0.875, 0.375, 0.2944], ["As", 0.625, 0.625, 0.2944], ["As", 0.875, 0.875, 0.2944], ["Ga", 0.0, 0.0, 0.2524], ["Ga", 0.25, 0.25, 0.2524], ["Ga", 0.0, 0.5, 0.2524], ["Ga", 0.25, 0.75, 0.2524], ["Ga", 0.5, 0.0, 0.2524], ["Ga", 0.75, 0.25, 0.2524], ["Ga", 0.5, 0.5, 0.2524], ["Ga", 0.75, 0.75, 0.2524], ["As", 0.125, 0.375, 0.2103], ["As", 0.375, 0.125, 0.2103], ["As", 0.125, 0.875, 0.2103], ["As", 0.375, 0.625, 0.2103], ["As", 0.625, 0.375, 0.2103], ["As", 0.875, 0.125, 0.2103], ["As", 0.625, 0.875, 0.2103], ["As", 0.875, 0.625, 0.2103], ["Ga", 0.0, 0.25, 0.1683], ["Ga", 0.25, 0.0, 0.1683], ["Ga", 0.0, 0.75, 0.1683], ["Ga", 0.25, 0.5, 0.1683], ["Ga", 0.5, 0.25, 0.1683], ["Ga", 0.75, 0.0, 0.1683], ["Ga", 0.5, 0.75, 0.1683], ["Ga", 0.75, 0.5, 0.1683], ["As", 0.125, 0.125, 0.1262], ["As", 0.375, 0.375, 0.1262], ["As", 0.125, 0.625, 0.1262], ["As", 0.375, 0.875, 0.1262], ["As", 0.625, 0.125, 0.1262], ["As", 0.875, 0.375, 0.1262], ["As", 0.625, 0.625, 0.1262], ["As", 0.875, 0.875, 0.1262], ["Ga", 0.0007, 0.9951, 0.0814], ["Ga", 0.2592, 0.2427, 0.0849], ["Ga", 0.9982, 0.4989, 0.0838], ["Ga", 0.2452, 0.7562, 0.0847], ["Ga", 0.5054, 0.9958, 0.0843], ["Ga", 0.7542, 0.2445, 0.0812], ["Ga", 0.4999, 0.4999, 0.0852], ["Ga", 0.7627, 0.7393, 0.0839], ["As", 0.1345, 0.3685, 0.0464], ["As", 0.3706, 0.1054, 0.0426], ["As", 0.1178, 0.8624, 0.0383], ["As", 0.3792, 0.6346, 0.048], ["As", 0.5997, 0.3539, 0.0427], ["As", 0.8774, 0.1164, 0.0372], ["As", 0.632, 0.8664, 0.0437], ["As", 0.8596, 0.5988, 0.0413], ["Ga", 0.0422, 0.2232, 0.0032], ["Ga", 0.2296, 0.0029, 0.9968], ["Ga", 0.0156, 0.69, 0.0033], ["Ga", 0.2417, 0.517, 0.0087], ["Ga", 0.49, 0.2074, 0.9923], ["Ga", 0.7466, 0.9779, 0.9946], ["Ga", 0.4928, 0.7592, 0.9978], ["Ga", 0.6568, 0.4361, 0.9812], ["O", 0.5364, 0.9357, 0.6307], ["O", 0.4443, 0.7694, 0.5718], ["O", 0.9685, 0.7292, 0.5022], ["O", 0.9856, 0.4682, 0.6032], ["P", 0.6479, 0.171, 0.7156], ["Si", 0.2375, 0.744, 0.8264], ["O", 0.2551, 0.1018, 0.8941], ["O", 0.4099, 0.2322, 0.7724], ["P", 0.8823, 0.3456, 0.943], ["O", 0.6389, 0.1362, 0.4341], ["O", 0.812, 0.6009, 0.5818], ["Si", 0.0256, 0.2602, 0.816], ["O", 0.0397, 0.9534, 0.8202], ["O", 0.4104, 0.1776, 0.9471], ["O", 0.4002, 0.3618, 0.7106], ["O", 0.434, 0.5575, 0.5982], ["O", 0.4463, 0.9987, 0.7767], ["O", 0.4452, 0.3206, 0.5818], ["Si", 0.3969, 0.3313, 0.8073], ["O", 0.3434, 0.9599, 0.517], ["O", 0.8353, 0.908, 0.9508], ["O", 0.9798, 0.9496, 0.4751], ["O", 0.9585, 0.5731, 0.8726], ["O", 0.9403, 0.7129, 0.9538], ["Si", 0.4992, 0.4284, 0.6024], ["O", 0.6252, 0.5798, 0.7837], ["O", 0.3313, 0.974, 0.5956], ["Si", 0.2022, 0.4427, 0.5325], ["Si", 0.5433, 0.7665, 0.5393], ["Si", 0.1946, 0.5032, 0.6819], ["O", 0.6943, 0.7172, 0.7269], ["O", 0.6193, 0.7249, 0.6336], ["Si", 0.4542, 0.6283, 0.8691], ["O", 0.817, 0.2238, 0.9448], ["O", 0.5766, 0.8371, 0.9592], ["Si", 0.885, 0.4557, 0.8597], ["O", 0.0695, 0.2666, 0.5938], ["O", 0.6376, 0.4673, 0.5847], ["O", 0.9811, 0.6597, 0.7358], ["O", 0.5101, 0.7442, 0.8902], ["O", 0.2555, 0.0866, 0.8136], ["O", 0.7495, 0.892, 0.6153], ["O", 0.1749, 0.4462, 0.7241], ["O", 0.9461, 0.3712, 0.8277], ["Si", 0.2548, 0.9767, 0.5549], ["O", 0.7466, 0.0662, 0.5068], ["Si", 0.4001, 0.2285, 0.725], ["O", 0.546, 0.9619, 0.4723], ["O", 0.5604, 0.5614, 0.8508], ["O", 0.1275, 0.559, 0.521], ["O", 0.1149, 0.0182, 0.6825], ["O", 0.1303, 0.1152, 0.9799], ["O", 0.3894, 0.6825, 0.9612], ["O", 0.1604, 0.866, 0.5548], ["Si", 0.3772, 0.6836, 0.6032], ["O", 0.1341, 0.319, 0.522], ["O", 0.5617, 0.5517, 0.9591], ["P", 0.0991, 0.3925, 0.6079], ["O", 0.6653, 0.9148, 0.8906], ["O", 0.8089, 0.443, 0.9622], ["O", 0.4706, 0.7634, 0.4978], ["O", 0.3018, 0.8678, 0.8188], ["P", 0.925, 0.0104, 0.8129], ["P", 0.7051, 0.5514, 0.559], ["O", 0.6784, 0.8856, 0.6845], ["O", 0.7676, 0.3416, 0.4614], ["O", 0.7517, 0.4825, 0.8491], ["O", 0.4893, 0.8131, 0.7183], ["O", 0.9032, 0.6238, 0.6561], ["Si", 0.6773, 0.1895, 0.9387], ["Si", 0.4164, 0.8892, 0.4833], ["O", 0.3344, 0.4441, 0.5175], ["O", 0.24, 0.6725, 0.5894], ["O", 0.9214, 0.8024, 0.8876], ["Si", 0.3918, 0.9138, 0.6352], ["O", 0.1401, 0.3987, 0.6509], ["O", 0.5131, 0.1615, 0.7041], ["O", 0.5276, 0.5571, 0.7132], ["O", 0.3415, 0.2704, 0.8467], ["Si", 0.6724, 0.9483, 0.4989], ["Si", 0.6154, 0.8029, 0.915], ["O", 0.1122, 0.293, 0.7795], ["O", 0.8885, 0.3244, 0.738], ["O", 0.5556, 0.3647, 0.4992], ["O", 0.6581, 0.1476, 0.8937], ["Si", 0.1692, 0.4211, 0.7712], ["O", 0.6339, 0.6572, 0.544], ["Si", 0.6347, 0.4773, 0.8185], ["Si", 0.9296, 0.6024, 0.6097], ["Si", 0.2438, 0.0282, 0.704], ["O", 0.8027, 0.0918, 0.5817], ["O", 0.1191, 0.6224, 0.675], ["O", 0.7408, 0.7254, 0.9204], ["O", 0.8946, 0.3707, 0.899], ["O", 0.6542, 0.907, 0.7593], ["O", 0.5297, 0.4236, 0.6497], ["O", 0.9912, 0.5344, 0.4613], ["O", 0.9553, 0.707, 0.812], ["P", 0.8602, 0.7899, 0.9297], ["O", 0.6009, 0.3029, 0.9528], ["O", 0.9562, 0.1701, 0.5315], ["O", 0.6443, 0.0909, 0.9721], ["Si", 0.8525, 0.9622, 0.5918], ["O", 0.3428, 0.657, 0.8409], ["Si", 0.0494, 0.921, 0.6557], ["O", 0.526, 0.3789, 0.816], ["O", 0.2403, 0.9629, 0.7467], ["O", 0.0129, 0.7022, 0.5906], ["Si", 0.1393, 0.7714, 0.5906], ["Si", 0.0453, 0.6529, 0.7789], ["O", 0.6459, 0.1296, 0.7605], ["O", 0.9382, 0.1486, 0.8058], ["O", 0.7704, 0.8524, 0.4813], ["Si", 0.6977, 0.362, 0.5019], ["O", 0.1473, 0.8478, 0.6309], ["Si", 0.909, 0.8595, 0.5022], ["Si", 0.4184, 0.379, 0.4842], ["O", 0.079, 0.518, 0.7889], ["Si", 0.0654, 0.6337, 0.485], ["O", 0.1335, 0.6028, 0.9841], ["Si", 0.814, 0.1524, 0.5387], ["Si", 0.3089, 0.9784, 0.789], ["Si", 0.9947, 0.6825, 0.6891], ["O", 0.1733, 0.7167, 0.7837], ["O", 0.6308, 0.6258, 0.4402], ["O", 0.724, 0.3824, 0.7868], ["O", 0.3738, 0.7724, 0.6407], ["O", 0.7291, 0.1126, 0.6888], ["O", 0.1336, 0.7339, 0.8603], ["O", 0.3561, 0.2573, 0.4707], ["P", 0.6418, 0.8507, 0.6403], ["O", 0.3511, 0.8792, 0.4419], ["O", 0.3411, 0.9775, 0.6737], ["O", 0.3287, 0.5339, 0.6711], ["P", 0.7719, 0.3747, 0.7447], ["O", 0.0006, 0.328, 0.9619], ["O", 0.1095, 0.2237, 0.8528], ["O", 0.7473, 0.4909, 0.5208], ["Si", 0.5951, 0.03, 0.8756], ["O", 0.1647, 0.6948, 0.4583], ["O", 0.9847, 0.8233, 0.6831], ["O", 0.3587, 0.4605, 0.972], ["O", 0.3217, 0.9612, 0.9542], ["O", 0.2802, 0.165, 0.7107], ["P", 0.4263, 0.557, 0.9499], ["O", 0.7556, 0.5004, 0.7246], ["O", 0.1767, 0.0979, 0.5507], ["O", 0.4626, 0.0188, 0.8916], ["Si", 0.086, 0.2067, 0.547], ["Si", 0.5848, 0.0167, 0.7822], ["O", 0.8874, 0.8989, 0.5492], ["O", 0.62, 0.888, 0.5391], ["Si", 0.6459, 0.5856, 0.7374], ["O", 0.2999, 0.4279, 0.7908], ["O", 0.6668, 0.3082, 0.7201], ["O", 0.1975, 0.4421, 0.582], ["O", 0.9619, 0.9749, 0.6222], ["Si", 0.452, 0.4703, 0.6858], ["O", 0.6128, 0.0322, 0.8283], ["Si", 0.2415, 0.1684, 0.8525], ["O", 0.7442, 0.2742, 0.5366], ["O", 0.4021, 0.5414, 0.9052], ["Si", 0.3617, 0.0639, 0.9236], ["P", 0.616, 0.8296, 0.723], ["O", 0.4161, 0.4689, 0.4477], ["Si", 0.9934, 0.7058, 0.8589], ["O", 0.1332, 0.1325, 0.4479]]}, "structure_after_r2scan": {"lattice_angstrom": [[11.336, 0.0, 0.0], [0.0, 11.336, 0.0], [0.0, 0.0, 33.689]], "sites_fractional": [["Ga", 0.0265, 0.0215, 0.4296], ["Ga", 0.2507, 0.2137, 0.4307], ["Ga", 0.0007, 0.4952, 0.4104], ["Ga", 0.2469, 0.7614, 0.4185], ["Ga", 0.5337, 0.0301, 0.4137], ["Ga", 0.7303, 0.2477, 0.4168], ["Ga", 0.5211, 0.5334, 0.4166], ["Ga", 0.7243, 0.7293, 0.4203], ["As", 0.1416, 0.3651, 0.3822], ["As", 0.3738, 0.1246, 0.3785], ["As", 0.1175, 0.8845, 0.3793], ["As", 0.3735, 0.6369, 0.377], ["As", 0.622, 0.3848, 0.3753], ["As", 0.8835, 0.1293, 0.3833], ["As", 0.6323, 0.8756, 0.3772], ["As", 0.8731, 0.6314, 0.3773], ["Ga", 0.0044, 0.2509, 0.3386], ["Ga", 0.2496, 0.9988, 0.3371], ["Ga", 0.0029, 0.7557, 0.3364], ["Ga", 0.2529, 0.5009, 0.3378], ["Ga", 0.4989, 0.2523, 0.3367], ["Ga", 0.7612, 0.0064, 0.3381], ["Ga", 0.5008, 0.7536, 0.3357], ["Ga", 0.7508, 0.5008, 0.335], ["As", 0.125, 0.125, 0.2944], ["As", 0.375, 0.375, 0.2944], ["As", 0.125, 0.625, 0.2944], ["As", 0.375, 0.875, 0.2944], ["As", 0.625, 0.125, 0.2944], ["As", 0.875, 0.375, 0.2944], ["As", 0.625, 0.625, 0.2944], ["As", 0.875, 0.875, 0.2944], ["Ga", 0.0, 0.0, 0.2524], ["Ga", 0.25, 0.25, 0.2524], ["Ga", 0.0, 0.5, 0.2524], ["Ga", 0.25, 0.75, 0.2524], ["Ga", 0.5, 0.0, 0.2524], ["Ga", 0.75, 0.25, 0.2524], ["Ga", 0.5, 0.5, 0.2524], ["Ga", 0.75, 0.75, 0.2524], ["As", 0.125, 0.375, 0.2103], ["As", 0.375, 0.125, 0.2103], ["As", 0.125, 0.875, 0.2103], ["As", 0.375, 0.625, 0.2103], ["As", 0.625, 0.375, 0.2103], ["As", 0.875, 0.125, 0.2103], ["As", 0.625, 0.875, 0.2103], ["As", 0.875, 0.625, 0.2103], ["Ga", 0.0, 0.25, 0.1683], ["Ga", 0.25, 0.0, 0.1683], ["Ga", 0.0, 0.75, 0.1683], ["Ga", 0.25, 0.5, 0.1683], ["Ga", 0.5, 0.25, 0.1683], ["Ga", 0.75, 0.0, 0.1683], ["Ga", 0.5, 0.75, 0.1683], ["Ga", 0.75, 0.5, 0.1683], ["As", 0.125, 0.125, 0.1262], ["As", 0.375, 0.375, 0.1262], ["As", 0.125, 0.625, 0.1262], ["As", 0.375, 0.875, 0.1262], ["As", 0.625, 0.125, 0.1262], ["As", 0.875, 0.375, 0.1262], ["As", 0.625, 0.625, 0.1262], ["As", 0.875, 0.875, 0.1262], ["Ga", 0.9987, 0.9956, 0.0816], ["Ga", 0.259, 0.2425, 0.085], ["Ga", 0.9971, 0.4993, 0.0842], ["Ga", 0.2441, 0.7568, 0.0844], ["Ga", 0.5062, 0.9945, 0.0837], ["Ga", 0.7515, 0.2464, 0.081], ["Ga", 0.5009, 0.4988, 0.0851], ["Ga", 0.7589, 0.7406, 0.0835], ["As", 0.1298, 0.3671, 0.0471], ["As", 0.3669, 0.1033, 0.0421], ["As", 0.1135, 0.8622, 0.0381], ["As", 0.3772, 0.6319, 0.0479], ["As", 0.5973, 0.3539, 0.0422], ["As", 0.8717, 0.1153, 0.0375], ["As", 0.6271, 0.8628, 0.0416], ["As", 0.8554, 0.5972, 0.0415], ["Ga", 0.0314, 0.2254, 0.0043], ["Ga", 0.2201, 0.0048, 0.9957], ["Ga", 0.0075, 0.6924, 0.0027], ["Ga", 0.2335, 0.5164, 0.0101], ["Ga", 0.4825, 0.2006, 0.9903], ["Ga", 0.7428, 0.9792, 0.9941], ["Ga", 0.4819, 0.7541, 0.996], ["Ga", 0.6382, 0.4358, 0.9788], ["O", 0.5314, 0.9286, 0.6307], ["O", 0.4446, 0.766, 0.5708], ["O", 0.965, 0.7199, 0.5], ["O", 0.9824, 0.4631, 0.6016], ["P", 0.6326, 0.1687, 0.7154], ["Si", 0.2229, 0.7405, 0.824], ["O", 0.2421, 0.1014, 0.8925], ["O", 0.3822, 0.2247, 0.7688], ["P", 0.8686, 0.3503, 0.9426], ["O", 0.6306, 0.1364, 0.4333], ["O", 0.8085, 0.5961, 0.5791], ["Si", 0.0127, 0.2604, 0.814], ["O", 0.0151, 0.9508, 0.8148], ["O", 0.3998, 0.1695, 0.9458], ["O", 0.3894, 0.36, 0.7083], ["O", 0.4296, 0.5536, 0.5964], ["O", 0.4325, 0.994, 0.7765], ["O", 0.4428, 0.3162, 0.5843], ["Si", 0.3819, 0.3246, 0.8037], ["O", 0.342, 0.9565, 0.516], ["O", 0.8248, 0.9097, 0.9487], ["O", 0.9756, 0.9419, 0.4739], ["O", 0.9332, 0.5755, 0.8694], ["O", 0.9336, 0.717, 0.9531], ["Si", 0.4966, 0.4271, 0.603], ["O", 0.62, 0.5739, 0.7863], ["O", 0.3266, 0.9682, 0.5944], ["Si", 0.1997, 0.4364, 0.5307], ["Si", 0.5403, 0.7602, 0.5373], ["Si", 0.1876, 0.5013, 0.6801], ["O", 0.6817, 0.7142, 0.7293], ["O", 0.6121, 0.7159, 0.6341], ["Si", 0.4384, 0.6173, 0.8673], ["O", 0.804, 0.2279, 0.9427], ["O", 0.5606, 0.8305, 0.9565], ["Si", 0.8693, 0.4507, 0.8593], ["O", 0.0667, 0.2615, 0.5925], ["O", 0.6346, 0.4633, 0.5845], ["O", 0.9705, 0.6534, 0.7329], ["O", 0.5089, 0.728, 0.8867], ["O", 0.2379, 0.0828, 0.8123], ["O", 0.742, 0.8809, 0.6136], ["O", 0.1647, 0.4471, 0.7225], ["O", 0.9326, 0.3704, 0.8266], ["Si", 0.2516, 0.9721, 0.5535], ["O", 0.7473, 0.0563, 0.5035], ["Si", 0.3834, 0.226, 0.7213], ["O", 0.5431, 0.9557, 0.4707], ["O", 0.5305, 0.5301, 0.8499], ["O", 0.128, 0.554, 0.5189], ["O", 0.1043, 0.0132, 0.6791], ["O", 0.123, 0.1207, 0.9805], ["O", 0.3698, 0.6824, 0.9609], ["O", 0.1564, 0.8621, 0.5526], ["Si", 0.374, 0.68, 0.6013], ["O", 0.1298, 0.3135, 0.5205], ["O", 0.5421, 0.5521, 0.9579], ["P", 0.096, 0.3878, 0.6062], ["O", 0.652, 0.908, 0.889], ["O", 0.7868, 0.4479, 0.9572], ["O", 0.4651, 0.7584, 0.4964], ["O", 0.2841, 0.8657, 0.8167], ["P", 0.9117, 0.0125, 0.7985], ["P", 0.7006, 0.5445, 0.5574], ["O", 0.6761, 0.8767, 0.6836], ["O", 0.7656, 0.3351, 0.4608], ["O", 0.7308, 0.4614, 0.8517], ["O", 0.481, 0.8132, 0.7153], ["O", 0.8944, 0.6199, 0.6531], ["Si", 0.6658, 0.1879, 0.9375], ["Si", 0.4129, 0.8852, 0.482], ["O", 0.3329, 0.4349, 0.5168], ["O", 0.2379, 0.6692, 0.5864], ["O", 0.9092, 0.8024, 0.8859], ["Si", 0.386, 0.9083, 0.6341], ["O", 0.138, 0.3942, 0.6491], ["O", 0.4994, 0.1591, 0.7025], ["O", 0.5137, 0.5542, 0.7166], ["O", 0.328, 0.2672, 0.844], ["Si", 0.67, 0.94, 0.4961], ["Si", 0.6054, 0.7945, 0.9132], ["O", 0.1005, 0.2939, 0.7778], ["O", 0.8766, 0.3213, 0.7348], ["O", 0.5524, 0.3564, 0.4988], ["O", 0.645, 0.1408, 0.8933], ["Si", 0.1579, 0.4216, 0.7696], ["O", 0.6281, 0.6486, 0.542], ["Si", 0.6208, 0.4613, 0.8179], ["Si", 0.9256, 0.5971, 0.607], ["Si", 0.2323, 0.0259, 0.7007], ["O", 0.7938, 0.0792, 0.5788], ["O", 0.1098, 0.6179, 0.6719], ["O", 0.733, 0.7226, 0.9206], ["O", 0.8994, 0.3733, 0.8994], ["O", 0.6417, 0.9072, 0.7578], ["O", 0.5269, 0.4309, 0.6504], ["O", 0.9838, 0.5193, 0.462], ["O", 0.9403, 0.7067, 0.8085], ["P", 0.8512, 0.7906, 0.9286], ["O", 0.5857, 0.2992, 0.9517], ["O", 0.9527, 0.1624, 0.5308], ["O", 0.6371, 0.0912, 0.9721], ["Si", 0.8435, 0.9501, 0.5891], ["O", 0.3299, 0.6563, 0.8391], ["Si", 0.0417, 0.9136, 0.6526], ["O", 0.5168, 0.3611, 0.8084], ["O", 0.2279, 0.9664, 0.7444], ["O", 0.01, 0.6954, 0.5878], ["Si", 0.1356, 0.7661, 0.588], ["Si", 0.0321, 0.6509, 0.7764], ["O", 0.6265, 0.13, 0.7604], ["O", 0.9252, 0.1516, 0.801], ["O", 0.7665, 0.8419, 0.4775], ["Si", 0.6941, 0.353, 0.5009], ["O", 0.1413, 0.8405, 0.6288], ["Si", 0.9054, 0.8494, 0.5], ["Si", 0.416, 0.37, 0.4833], ["O", 0.0667, 0.5169, 0.7876], ["Si", 0.0597, 0.6224, 0.4828], ["O", 0.1252, 0.6028, 0.9857], ["Si", 0.8103, 0.1426, 0.5365], ["Si", 0.2936, 0.977, 0.7873], ["Si", 0.9854, 0.6772, 0.6862], ["O", 0.1604, 0.7141, 0.7809], ["O", 0.6289, 0.6247, 0.442], ["O", 0.7195, 0.3767, 0.7861], ["O", 0.3676, 0.767, 0.6391], ["O", 0.715, 0.107, 0.6899], ["O", 0.1171, 0.7291, 0.8573], ["O", 0.3534, 0.2482, 0.4703], ["P", 0.6357, 0.8418, 0.6398], ["O", 0.3443, 0.8745, 0.4414], ["O", 0.3322, 0.9711, 0.6723], ["O", 0.3217, 0.535, 0.6702], ["P", 0.7609, 0.3712, 0.7432], ["O", 0.9787, 0.3368, 0.9667], ["O", 0.0946, 0.2215, 0.8509], ["O", 0.743, 0.4813, 0.52], ["Si", 0.582, 0.0237, 0.8747], ["O", 0.1534, 0.6805, 0.453], ["O", 0.9767, 0.818, 0.6806], ["O", 0.3424, 0.4592, 0.9715], ["O", 0.3051, 0.9575, 0.9523], ["O", 0.266, 0.1642, 0.7045], ["P", 0.406, 0.5575, 0.9491], ["O", 0.7423, 0.498, 0.7245], ["O", 0.1742, 0.0936, 0.5497], ["O", 0.4484, 0.0123, 0.8898], ["Si", 0.0826, 0.2012, 0.5457], ["Si", 0.5706, 0.0136, 0.7814], ["O", 0.8785, 0.8855, 0.5468], ["O", 0.6208, 0.8791, 0.5365], ["Si", 0.6344, 0.5824, 0.7396], ["O", 0.2891, 0.4276, 0.7889], ["O", 0.6533, 0.3057, 0.7195], ["O", 0.194, 0.4376, 0.5802], ["O", 0.9542, 0.9646, 0.6187], ["Si", 0.4439, 0.4718, 0.686], ["O", 0.6011, 0.0275, 0.8274], ["Si", 0.2269, 0.1666, 0.8508], ["O", 0.739, 0.2634, 0.5352], ["O", 0.3785, 0.542, 0.9047], ["Si", 0.3479, 0.059, 0.9216], ["P", 0.6072, 0.8271, 0.7218], ["O", 0.4143, 0.4596, 0.4466], ["Si", 0.9757, 0.7058, 0.8557], ["O", 0.1308, 0.1261, 0.4481]]}, "definitions": "The barrier for holes is the channel's valence edge less the insulator's, and that for electrons is the insulator's conduction edge less the channel's. By our own rule, the glass's valence edge passes over one filled level for every 20 anions, which in oxides usually puts it 0.2 to 0.7 eV under the highest, and with nitrogen can put it further. Its conduction edge passes over up to as many empty levels that are spread over fewer than ten atoms.", "run_times": ["r²SCAN and HSE06 on the channel's crystal in our DFT code (8 atoms): 46 s on 16 vCPUs (Intel Xeon).", "melt, quench and vibrations of the glass with PET-MAD, 6 runs (124 atoms): 1,257 to 6,115 s each on 4 vCPUs (AMD EPYC, Intel Xeon).", "r²SCAN relaxation of the glass in our DFT code, 6 runs (124 atoms): 129 to 330 s each on 16 vCPUs (AMD EPYC, Intel Xeon).", "levels of the glass in our DFT code, once with HSE06 and twice with dielectric-dependent PBE0, 6 runs (124 atoms): 301 to 378 s each on 16 vCPUs (AMD EPYC).", "melt and quench of the insulator on the channel with PET-MAD, 10 runs (255 atoms): 1,343 to 5,840 s each on 16 vCPUs (AMD EPYC).", "r²SCAN relaxation of the stack in our DFT code, 10 runs (255 atoms): 295 to 1,275 s each on 16 vCPUs (AMD EPYC, Intel Xeon)."]}